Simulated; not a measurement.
{"formula": "TlCuHgSe2", "space_group": "P2/c", "property": "electric field gradients and quadrupole couplings", "method": {"name": "r²SCAN+rVV10", "program": "dft", "known_error": "These runs use's own PAW data, which differ from the ground state's."}, "notes": ["The gradients are for atoms at rest. Vzz is the tensor's principal value of largest size. A coupling is the size of eQVzz/h, for the isotope's tabulated quadrupole moment Q (Stone, IAEA, INDC(NDS)-0833, 2021).", "Spin–orbit coupling is left out, which can move the gradients at and beside Tl and Hg. In our tests it moved some heavy elements' by next to nothing, and Bi's in Bi₂Se₃ by over half.", "We haven't compared a gradient at Tl and Hg with measurement, so the known error doesn't cover it.", "The remaining notes are on the crystal's structure and ground state.", "r²SCAN+rVV10 puts Cu's and Ag's filled d levels too high, so such a compound's gap is typically 0.6 to 1.1 eV too narrow, and can close."], "structure": {"cell": {"a": 7.046, "b": 5.136, "c": 7.492, "beta": 104.37}, "sites": [["Tl", "2e", 0, 0.3203, 0.25], ["Cu", "2b", 0.5, 0.5, 0], ["Hg", "2f", 0.5, 0.9174, 0.25], ["Se", "4g", 0.255, 0.2079, 0.9639]], "relaxed_in": "r²SCAN+rVV10", "starting_structure": "a calculated one from the Alexandria database"}, "values": {"sites": {"Tl": {"Vzz_1e21_V_per_m2": 4.24, "asymmetry": 0.15}, "Cu": {"Vzz_1e21_V_per_m2": -8.59, "asymmetry": 0.17, "isotope": "63Cu", "quadrupole_coupling_size_MHz": 45.7, "highest_NQR_line_MHz": 22.9}, "Hg": {"Vzz_1e21_V_per_m2": -16.5, "asymmetry": 0.58, "Vzz_axis": "at 19° to its shortest bond (to Se)", "isotope": "201Hg", "quadrupole_coupling_size_MHz": 154, "highest_NQR_line_MHz": 81.2}, "Se": {"Vzz_1e21_V_per_m2": 15.5, "asymmetry": 0.45}}}, "ground_state": {"method": "r²SCAN+rVV10", "program": "dft", "energy_above_hull_meV_per_atom": 86, "magnetic_order": "none"}, "run_times": {"this_property": ["r²SCAN+rVV10 single point with electric field gradients (10 atoms, 336 k-points): 61 s on 4 vCPUs (Intel Xeon)."]}}